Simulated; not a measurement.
{"step": "Ru(Me-amd)2(CO)2* → Ru(Me-amd)(CO)2* + Me-amd*", "covered_by": "Si*, 20 in the cell, or 12.6 a nm²", "abbreviations": {"Me-amd": "N,N'-dimethylacetamidinate, C4H9N2"}, "face": "Ru(0001)", "about": "Part of a network of reactions for the thermal atomic layer deposition of Ru on itself. The slab was cut from the crystal at rev-vdW-DF2's lattice (a = 2.711, c = 4.276 Å), and is 6.4 Å thick, with its lowest 50% of atoms held. In rev-vdW-DF2's tests of this slab with Cl, CO and an adatom, a finer k-mesh than the energies' moved an energy of adsorption by up to 0.01 eV (0.5%), a wider cell (where the site was the same) by 0.01 eV (0.6%), and more held layers by 0.07 eV (3.3%), where the percentages are of those energies' mean size.", "method": "Plane-wave PAW DFT in our DFT code. rev-vdW-DF2 made the structures and vibrations, from starts that learned potentials proposed, and r²SCAN+rVV10, optB88-vdW and RPBE are single points on those structures. optB88-vdW is close kin to rev-vdW-DF2, so their agreement shows little. RPBE has no dispersion, so it binds large fragments too weakly, to the slab and to each other. A star marks what is adsorbed. Energies are electronic, with no zero-point energy unless they say so. PET-MAD ran with D3 dispersion. The slab is Ru100, with its lowest 50 atoms held, in a cell of 1.59 nm² by 30 Å, with a dipole correction. Its k-mesh is 2×2 shifted for structures and 3×3 shifted for energies, which are extrapolated from a Gaussian smearing of 0.2 eV. Each energy had a search for lower electronic states. rev-vdW-DF2's also tested for a magnet, and the other methods have spin only where it found one. In a bond or a structure the slab's atoms are marked (s) and the layer's (l), and z is from the slab's highest atom under the layer alone. Atoms count as bonded within 1.22 times the sum of their covalent radii plus 0.1 Å, and hollows of different stacking aren't told apart. Wavenumbers are with the slab held still, so by the reduced mass the stretch of a bond to one of its atoms is too low, by up to about half where that atom is much the lighter. The layer is held still too, so the stretch of a heavy atom's bond to one of its light atoms can be several times too low. The layer serves as the surface. Its atoms stay near their places in the lowest arrangement found in which all touch the slab, and none of the slab's moves by over about 1.8 Å. Each energy is taken against that layer alone. Whatever the equation names is added to the whole layer. Whether such a layer would form, or last at a process's temperature, isn't tested here. Each reactant and product is at its lowest found, in a cell of its own with the whole layer. But Ru(Me-amd)2(CO)2* was sought by landing the free molecule, so a lower form may lie behind a barrier. A path may pass through such a form, and the values still count from the given one.", "the_layer_alone_in_rev-vdW-DF2": {"copies_by_their_bonds": {"Si to 3 Ru": 17, "Si to 2 Ru": 3}, "contacts_of_bonding_length_between_copies": {"Si–Si": 27}}, "search": "The learned potential PET-MAD began 64 scans, and refined the lowest. Another search began from a low pose of Ru(Me-amd)2(CO)2* that DFT had relaxed. DFT tried only the lowest few paths, and a lower one may exist. Moves between sites are taken to be faster than the step.", "known_errors": ["Against 15 barriers of small molecules on Ru, Rh, Ir and NiAl, derived from measurements (three are those of functionals that match molecular beams, one of them RPBE), the mean absolute error was 0.41 eV (46% of the mean size) in rev-vdW-DF2, 0.50 (55%) in r²SCAN+rVV10, 0.35 (39%) in optB88-vdW and 0.16 (18%) in RPBE. On average rev-vdW-DF2 put the 7 from the gas 0.56 eV (77%) too low, the 5 splittings on the surface 0.29 eV (31%) too low and the 3 recombinations 0.28 eV (22%) too high. In rev-vdW-DF2, 29 differences between them of over 0.2 eV (0.87 on average) were 58% off, and 86% had the right sign. So rev-vdW-DF2 missed our pass mark (0.2 eV and 25%, with differences under 50% off and 85% right in sign). RPBE met it. Trends between faces are barely tested. No measured case had a halogen, a precursor or a large ligand, or was on Mo or a silicide.", "In all 26 whole reactions that were checked against tabulated enthalpies (of metal halides, carbonyls and RuO₄), all four methods put the way from the gaseous precursor to the film too far uphill, by a mean 1.6 to 1.9 eV a molecule (47% to 57% of the mean size). Their spread doesn't show this error, and how it's shared among the steps is unknown.", "That check is of clean faces. Among spectators only two values were checked, water's binding among O on Ru and CO's barrier to burning among O on Rh (with 0.44 of a layer, against the measured 0.5), and the mean absolute error was 0.18 eV (20% of the mean size) in rev-vdW-DF2, 0.33 (37%) in r²SCAN+rVV10, 0.18 (21%) in optB88-vdW and 0.27 (30%) in RPBE. These are too few for a pass.", "A lower arrangement may exist. A fragment that is no step's reactant has seldom had such a start.", "It found one for 1 of the 2 that had none.", "In 14 random cases with no spin in the narrower cells, VASP's r²SCAN+rVV10 gave the saddles' heights over their two ends within 0.008 eV of this program's on average (1.0% of their mean size), and 0.04 eV at worst."], "outcome": "On the lowest proposed path DFT couldn't converge this step's saddle, so the barrier is only an estimate, which may be too high or too low. The top is no stationary point: DFT relaxed it with its reacting coordinates held where PET-MAD's path was highest, and with springs on any other bond within the adsorbate that was about to part. ", "top_above_the_reactants_eV": {"clean": {"rev-vdW-DF2": 0.33, "r²SCAN+rVV10": 0.4, "optB88-vdW": 0.22, "RPBE": -0.04}}, "top_above_the_free_molecule_eV": {"clean": {"rev-vdW-DF2": -4.39, "r²SCAN+rVV10": -5.13, "optB88-vdW": -4.39, "RPBE": -0.83}}, "in_rev-vdW-DF2": {"apart": {"Ru(Me-amd)2(CO)2*": "no bond to the slab"}, "at_the_top": {"bonds_to_the_slab_Å": "none, and the nearest contact is 2.58 Å", "own_bonds_Å": {"Ru1–N6": 2.15, "C2–N6": 1.44, "N6–C7": 1.35, "C7–C8": 1.5, "Ru1–N12": 2.09, "C7–N12": 1.32, "N12–C13": 1.44, "Ru1–N21": 2.08, "C17–N21": 1.44, "N21–C22": 1.33, "C22–C23": 1.5, "Ru1–N27": 2.15, "C22–N27": 1.33, "N27–C28": 1.44, "Ru1–C32": 1.86, "C32–O33": 1.16, "Ru1–C34": 1.86, "C34–O35": 1.16}, "bader_charge_e": -0.0, "bader_charges_e": {"Ru1": 1.23, "C2": 0.35, "N6": -1.09, "C7": 1.02, "C8": 0.0, "N12": -1.14, "C13": 0.38, "C17": 0.38, "N21": -1.13, "C22": 1.04, "C23": 0.01, "N27": -1.14, "C28": 0.38, "C32": 0.92, "O33": -1.13, "C34": 0.9, "O35": -1.16}, "work_function_eV": {"the_layer_alone": 4.98, "with_it": 4.43}, "wavenumbers_cm-1": "56i 37i 19 21 26 35 41 44 57 65 72 77 78 88 92 100 102 107 129 134 151 179 199 215 220 223 255 274 292 311 315 363 375 476 510 519 526 548 549 558 559 591 594 604 622 784 791 933 937 1002 1007 1059 1067 1068 1079 1086 1091 1110 1115 1136 1137 1197 1211 1342 1347 1357 1381 1393 1395 1400 1411 1414 1417 1418 1427 1430 1432 1439 1445 1446 1450 1464 1514 1542 1553 1913 1987 2802 2875 2886 2898 2910 2928 2938 2942 2945 2959 2981 2985 2987 2993 2997 3013 3042 3046"}}, "notes": ["Ru(Me-amd)2(CO)2* is bound differently on the clean face (Ru to 2 Ru; N to 1 Ru (×3); H to 1 Ru; N to 2 Ru; C to 1 Ru), so the two faces' values are of unlike states.", "Ru(Me-amd)2(CO)2* is taken as it lands from the gas, with no full bond from its Ru to the slab. A form with one may be much lower, and may be the one in which it lands on another face.", "The two faces' tops are bound in unlike ways, so their difference includes a change of path.", "Where a top lies below the reactants or the products, the barrier is only the rise to the higher of those.", "In RPBE the reactant lies above the free molecule at this structure, so barriers and rates from that state mean little there."], "doubts": ["Some of these results are doubtful; see the notes after them."], "notes_on_the_results": {"doubts": ["Ru(Me-amd)2(CO)2* moves an atom of the slab or the layer by 0.76 Å, so it doesn't simply lie on the face as that was cut.", "In rev-vdW-DF2 2 of 4 starts of Ru(Me-amd)2(CO)2* didn't stay as they were. The lowest of those moved an atom of the surface by 1.9 Å, 0.02 eV below the given state, which may be short-lived.", "The top moves an atom of the slab or the layer by 0.76 Å, so it doesn't simply lie on the face as that was cut."]}, "run_times": ["a search for a fragment's layers with the learned potential PET-MAD (137 atoms): 3,958 s on 16 vCPUs (AMD EPYC).", "anneals by molecular dynamics, and relaxations with a learned potential, and not DFT (120 atoms): 50 s on one shared H100.", "relaxations with a learned potential, and not DFT (120 atoms): 1 s on one shared H100.", "rev-vdW-DF2 relaxation of a slab in our DFT code, 5 runs (120 atoms): 165 to 324 s each on 16 vCPUs (AMD EPYC, Intel Xeon).", "rev-vdW-DF2 single point on a slab in our DFT code, with a search for lower electronic states, 2 runs (120 atoms): 242 to 1,094 s each on 16 vCPUs (Intel Xeon).", "a search for a fragment's poses with the learned potential PET-MAD (155 atoms): 3,081 s on 16 vCPUs (Intel Xeon).", "a search for a step's saddles with the learned potential PET-MAD, 3 runs (155 atoms): 8,293 to 10,061 s each on 16 vCPUs (Intel Xeon).", "rev-vdW-DF2 search for a saddle and its ends in our DFT code, with the learned potential PET-MAD choosing the steps, 2 runs (155 atoms): 7,770 to 19,094 s each on 16 vCPUs (AMD EPYC).", "a run of our DFT code that needed more memory, 2 runs (120 to 155 atoms): 343 to 539 s each on 16 vCPUs (AMD EPYC, Intel Xeon).", "rev-vdW-DF2 single point on a slab in our DFT code, with a search for lower electronic states, 2 runs (120 to 155 atoms): 591 to 1,443 s each on 32 vCPUs (AMD EPYC, Intel Xeon).", "r²SCAN+rVV10 single point on a slab in our DFT code, with a search for lower electronic states, 2 runs (120 to 155 atoms): 473 to 519 s each on 16 vCPUs (AMD EPYC).", "optB88-vdW single point on a slab in our DFT code, with a search for lower electronic states, 2 runs (120 to 155 atoms): 121 to 233 s each on 16 vCPUs (AMD EPYC, Intel Xeon).", "RPBE single point on a slab in our DFT code, with a search for lower electronic states, 2 runs (120 to 155 atoms): 141 to 377 s each on 16 vCPUs (AMD EPYC, Intel Xeon).", "rev-vdW-DF2 relaxation of a held top in our DFT code, with the learned potential PET-MAD choosing the steps (155 atoms): 615 s on 16 vCPUs (Intel Xeon).", "rev-vdW-DF2 force constants of an adsorbate by finite differences in our DFT code, 6 runs (155 atoms): 1,385 to 5,574 s each on 16 vCPUs (AMD EPYC, Intel Xeon)."]}